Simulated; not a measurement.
{"step": "Al(CH2CHCH2)(C2H5)* → Al(CH2CHCH2)* + C2H5*", "face": "CoAl(110)", "about": "Part of a network of reactions for the thermal atomic layer deposition of CoAl on itself. The slab was cut from the crystal at rev-vdW-DF2's lattice (a = 2.839 Å), and is 6.2 Å thick, with its lowest 50% of atoms held and Al and Co outermost. It's the face that NiAl and RhAl have lowest in rev-vdW-DF2, and its surface energy is 5% above that of CoAl's own lowest, (210), at the middle of the film's range of chemical potentials. In rev-vdW-DF2's tests of this slab with Cl, CO and an adatom, a finer k-mesh than the energies' moved an energy of adsorption by up to 0.02 eV (0.8%), a wider cell (where the site was the same) by 0.006 eV (0.3%), and more held layers by 0.04 eV (1.9%), where the percentages are of those energies' mean size. The clean slab has no moment in rev-vdW-DF2, but r²SCAN+rVV10 has a magnetic state that is 41 meV an atom lower, which isn't used.", "method": "Plane-wave PAW DFT in our DFT code. rev-vdW-DF2 made the structures and vibrations, from starts that learned potentials proposed, and r²SCAN+rVV10, optB88-vdW and RPBE are single points on those structures. optB88-vdW is close kin to rev-vdW-DF2, so their agreement shows little, and RPBE has no dispersion, so it binds large fragments too weakly. A star marks what is adsorbed. Each fragment is alone in its cell on a clean face, where a film that grows is crowded and rough. Energies are electronic, with no zero-point energy unless they say so. The slab is Al32Co32, with its lowest 32 atoms held, in a cell of 0.91 nm² by 22.5 Å, with a dipole correction. Its k-mesh is 2×2 shifted for structures and 3×3 shifted for energies, which are extrapolated from a Gaussian smearing of 0.2 eV. Each energy had a search for lower electronic states. rev-vdW-DF2's also tested for a magnet, and the other methods have spin only where it found one. Wavenumbers are with the slab held still, so by the reduced mass the stretch of a bond to one of its atoms is too low, by up to about half where that atom is much the lighter. Reactants and products are each at their lowest found, and apart, from runs that aren't among those timed here. Atoms count as bonded within 1.22 times the sum of their covalent radii plus 0.1 Å, and hollows of different stacking aren't told apart.", "search": "The learned potential PET-MAD began 18 scans and 40 guesses with the bonds half made, and refined the lowest, which it also tried at 24 other places. Another learned potential climbed from 32 copies of the lowest tops. DFT tried 4 of the lowest paths, and a lower one may exist. Moves between sites and conformers are taken to be faster than the step. One calculator jumped between all these structures, which is the likely cause of any warning on its trajectory's energy.", "known_errors": ["Against 15 barriers of small molecules on Ru, Rh, Ir and NiAl, derived from measurements (three are those of functionals that match molecular beams, one of them RPBE), the mean absolute error was 0.41 eV (46% of the mean size) in rev-vdW-DF2, 0.50 (55%) in r²SCAN+rVV10, 0.35 (39%) in optB88-vdW and 0.16 (18%) in RPBE. On average rev-vdW-DF2 put the 7 from the gas 0.56 eV (77%) too low, the 5 splittings on the surface 0.29 eV (31%) too low and the 3 recombinations 0.28 eV (22%) too high. In rev-vdW-DF2, 29 differences between them of over 0.2 eV (0.87 on average) were 58% off, and 86% had the right sign. So rev-vdW-DF2 missed our pass mark (0.2 eV and 25%, with differences under 50% off and 85% right in sign). RPBE met it. Trends between faces are barely tested. No measured case had a halogen, a precursor or a large ligand, or was on Mo or a silicide.", "In all 26 whole reactions that were checked against tabulated enthalpies (of metal halides, carbonyls and RuO₄), all four methods put the way from the gaseous precursor to the film too far uphill, by a mean 1.6 to 1.9 eV a molecule (47% to 57% of the mean size). Their spread doesn't show this error, and how it's shared among the steps is unknown.", "A random 162 steps were searched again on PET-MAD alone, about three times as hard and from another seed. In rev-vdW-DF2 its top was over 0.1 eV lower (about 14% of a typical barrier) in 24, and that much higher in 11. Only 10 of the lower ones were converged saddles that lead to the products, and those were at most 0.5 eV lower.", "As a test of the program alone, VASP made r²SCAN+rVV10 single points on the same structures for 1099 steps of smaller fragments without spin. Its barriers differed from our DFT code's by a mean 0.004 eV (0.6% of their mean size), and by at most 0.03."], "outcome": "The top is a saddle that was converged on DFT's forces, with a negative curvature along its mode. DFT relaxations from its two sides gave the structures before and after it. Those could stop at 0.05 eV/Å, so either may be a shelf and no true minimum.", "top_above_the_reactants_eV": {"rev-vdW-DF2": 1.01, "r²SCAN+rVV10": 1.05, "optB88-vdW": 0.99, "RPBE": 1.22, "range": "0.23 eV, 22% of their mean size (0.06 eV without RPBE)"}, "reaction_energy_eV": {"rev-vdW-DF2": 0.18, "r²SCAN+rVV10": 0.0, "optB88-vdW": 0.33, "RPBE": 0.51, "range": "0.51 eV, 200% of their mean size (0.33 eV without RPBE)", "signs": "too near zero to tell"}, "rates": {"about": "By transition-state theory, at kT/h over the highest in free energy of the top and the two sides, with no tunnelling, diffusion or count of equivalent paths. Where two fragments meet, a constant is per site, and is to be multiplied by both coverages. The adsorbate's atoms vibrate harmonically on a rigid slab, with imaginary modes and those under 50 cm⁻¹ raised to that, which understates the entropy of what is loosely bound.", "°C": [200, 300, 400], "forward": {"rev-vdW-DF2_zero_point_change_to_the_top_eV": -0.08, "rev-vdW-DF2_prefactor_over_the_top_at_300_°C_per_s": "9.1e+11", "log10_rate_constant_per_s": {"rev-vdW-DF2": [2.0, 3.8, 5.0], "r²SCAN+rVV10": [1.6, 3.4, 4.7], "optB88-vdW": [2.2, 3.9, 5.1], "RPBE": [-0.3, 1.9, 3.4], "range": [2.5, 2.0, 1.7], "range_without_RPBE": [0.6, 0.5, 0.4]}}, "backward": {"rev-vdW-DF2_zero_point_change_to_the_top_eV": 0.03, "rev-vdW-DF2_prefactor_over_the_top_at_300_°C_per_s": "1.0e+13", "log10_rate_constant_per_s": {"rev-vdW-DF2": [3.8, 5.4, 6.6], "r²SCAN+rVV10": [1.5, 3.5, 5.0], "optB88-vdW": [5.6, 6.9, 7.8], "RPBE": [5.1, 6.5, 7.5], "range": [4.1, 3.4, 2.8], "range_without_RPBE": [4.1, 3.4, 2.8]}}}, "in_rev-vdW-DF2": {"apart": {"Al(CH2CHCH2)(C2H5)*": "Al to 2 Al and 2 Co; C to 1 Co (×3)", "Al(CH2CHCH2)*": "Al to 2 Al and 2 Co; C to 1 Al and 2 Co; H to 1 Co; C to 1 Co", "C2H5*": "C to 1 Al and 2 Co"}, "along_the_path": {"before": {"eV_against_the_top_on_the_structures_mesh": -0.89, "parting_Al1–C2_Å": 1.98, "bonded": "Al to 2 Al and 2 Co; C to 1 Al; C to 1 Al and 2 Co; H to 1 Co; C to 1 Co"}, "top": {"eV_against_the_top_on_the_structures_mesh": 0.0, "parting_Al1–C2_Å": 2.52, "bonded": "Al to 2 Al and 2 Co; C to 1 Co (×2)"}, "after": {"eV_against_the_top_on_the_structures_mesh": -0.17, "parting_Al1–C2_Å": 3.08, "bonded": "Al to 2 Al and 2 Co; C to 2 Co; H to 1 Co; C to 1 Co"}}, "at_the_top": {"bonds_to_the_slab_Å": {"Al1–Co(s)": [2.28, 2.38], "Al1–Al(s)": [2.69, 2.87], "C2–Co(s)": [2.12], "C14–Co(s)": [2.23]}, "own_bonds_Å": {"Al1–C2": 2.52, "C2–C5": 1.54, "Al1–C9": 2.06, "C9–C12": 1.46, "C12–C14": 1.39}, "bader_charge_e": 0.42, "bader_charges_e": {"Al1": 1.58, "C2": -0.34, "C5": 0.01, "C9": -0.56, "C12": -0.07, "C14": -0.21}, "work_function_eV": {"clean": 5.0, "with_it": 3.86}, "d_band_centre_of_the_bonded_atoms_when_clean_eV": -0.72, "largest_move_of_a_slab_atom_Å": 0.27, "wavenumbers_cm-1": "76i 87 101 110 143 153 171 196 200 222 236 278 330 373 445 530 566 687 731 831 884 905 937 939 946 981 982 1152 1170 1195 1239 1297 1366 1368 1399 1402 1429 1479 2627 2635 2820 2893 2920 2966 2968 2996 3038 3042", "structure_Å": "Al1 0.00 0.00 1.73; C2 -1.61 -1.92 2.01; H3 -2.26 -2.82 1.86; H4 -0.74 -2.36 2.55; C5 -2.39 -1.01 2.98; H6 -2.61 -1.53 3.93; H7 -1.86 -0.07 3.25; H8 -3.34 -0.67 2.54; C9 1.16 -0.48 3.36; H10 0.58 -1.03 4.11; H11 1.54 0.48 3.75; C12 2.16 -1.27 2.67; H13 1.94 -2.34 2.50; C14 3.32 -0.78 2.09; H15 3.69 0.20 2.41; H16 4.11 -1.53 1.80; Al(s) 1.40 -1.26 -0.19; Al(s) -1.93 1.15 -0.05; Co(s) -1.11 -1.27 0.06; Co(s) 0.55 1.10 -0.19; Co(s) 3.84 -1.22 -0.04"}}, "run_times": ["a search for a fragment's poses with the learned potential PET-MAD (80 atoms): 1,658 s on 16 vCPUs (AMD EPYC).", "a search for a step's saddles with the learned potential PET-MAD (80 atoms): 978 s on 16 vCPUs (AMD EPYC).", "rev-vdW-DF2 search for a saddle and its ends in our DFT code, with the learned potential PET-MAD choosing the steps, 2 runs (80 atoms): 761 to 788 s each on 16 vCPUs (AMD EPYC).", "rev-vdW-DF2 relaxation of a slab in our DFT code (64 atoms): 17 s on 16 vCPUs (AMD EPYC).", "rev-vdW-DF2 single point on a slab in our DFT code, with a search for lower electronic states, 3 runs (64 to 80 atoms): 11 to 273 s each on 16 vCPUs (AMD EPYC).", "r²SCAN+rVV10 single point on a slab in our DFT code, with a search for lower electronic states, 2 runs (64 to 80 atoms): 62 to 156 s each on 16 vCPUs (AMD EPYC).", "optB88-vdW single point on a slab in our DFT code, with a search for lower electronic states, 2 runs (64 to 80 atoms): 23 to 55 s each on 16 vCPUs (AMD EPYC, Intel Xeon).", "RPBE single point on a slab in our DFT code, with a search for lower electronic states, 2 runs (64 to 80 atoms): 15 to 35 s each on 16 vCPUs (AMD EPYC, Intel Xeon).", "searches for saddles and their ends with a learned potential, and not DFT (80 atoms): 27 s on one shared H100.", "rev-vdW-DF2 force constants of an adsorbate by finite differences in our DFT code, 3 runs (80 atoms): 383 to 538 s each on 16 vCPUs (AMD EPYC)."]}